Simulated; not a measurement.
{"material": "Pd₂Ge on GaN(10-10)", "family": "contacts to nitride semiconductors", "design": {"semiconductor": "GaN", "face": "(10-10)", "contact": "Pd2Ge"}, "name": "Pd₂Ge on GaN(10-10)", "semiconductor": "GaN", "semiconductor_face": "(10-10)", "contact": "Pd2Ge", "contact_structure": "Fe₂P type", "contact_space_group": "P-62m", "spin": "none, so any magnetic order is left out", "terminating_element": null, "segregated_element": null, "method": "Periodic cells of alternating semiconductor and contact, each with two interfaces and its own orientation of the contact, which takes the strain. The learned potential PET-MAD chose each cell's endings and arrangement. Our DFT code then relaxed all but the semiconductor's middle in r²SCAN (PAW, 480 eV). A barrier joins r²SCAN's Fermi level to the bulk's HSE06 band edges through the electrostatic potential in that middle, with spin–orbit coupling in the valence edge. It and the interface energy are means of the cell's two interfaces. The interface energy is against the bulk semiconductor and the strained contact, whose strain energy is the learned potential's, at the chemical potentials given, which are in the middle of any range that is left free, and against the pure element for any added atoms. That with no reservoir has each cell at the potentials that favour it least, of those that the two crystals allow. A relaxation has settled once its forces are under 0.12 eV/Å and the next step promises under 0.03 eV, or once they are under 0.35 eV/Å and two steps have gained under 0.03 eV.", "check_against_measurements": {"summary": "This method failed its comparison with measurements on such contacts. Against published electron barriers of 13 contacts on GaN and AlN, it was 1.16 eV off (root mean square), though studies of n-type and p-type layers differ by more than that among themselves. Within one study, the difference between two contacts was 1.00 eV off, which is worse than the 0.42 eV of predicting none. AlGaN₂, BN, most compounds and interface energies are unchecked. That comparison came before the search was made to favour stoichiometric faces, and a rerun of most of its cases was still worse than predicting none. The calculated gaps of GaN and AlN are 3.15 and 5.61 eV, against a measured 3.43 (Liu et al., MRS Proceedings) and 6.02 (Physical Review B 82, 075208, 2010). So these values are this method's, and aren't known to be a real contact's.", "properties": {}}, "notes": ["with one cell, the barrier is that of the arrangement found, and another search could give a different one", "every interface is clean and at 0 K; the search lets the outer 3 to 4 Å of each crystal mix, which for a reactive metal can take up most or all of the contact, as that may be only 11 Å thick", "the search is short and can miss the lowest arrangement, and the barriers have no image lowering or band bending", "the k-mesh is shifted to leave out the zone's centre, so states at a band's very edge aren't sampled; a negative barrier means that the Fermi level lies in the band, and its size is rough", "VASP supplied the band edges' small steps from the k-mesh to the true extrema, and the spin–orbit shift", "in choosing the cells, any more or less N than a stoichiometric face has was priced at whichever end of the semiconductor's range of chemical potentials favours it least"], "electron_barrier_eV": 1.25, "hole_barrier_eV": 1.91, "hse06_band_gap_eV": 3.15, "interface_energy_J_per_m2": 1.86, "interface_energy_with_no_reservoir_J_per_m2": 1.86, "values_are": "means over the cells", "cells_without_a_result": 0, "barrier_standard_error_eV": 0.27, "barrier_standard_error_is": "from the 0.27 eV by which such a contact's cells usually scatter", "chemical_potentials_against_the_elements_eV": {"Ga": -0.65, "N": -0.65, "Pd": -0.4, "Ge": -0.8}, "cells": [{"contact_face": "(10-10)", "contact_strains_percent": [-1.0, -4.6], "area_angstrom2": 66.2, "formula": "Ga64Ge21N64Pd42", "electron_barrier_eV": 1.25, "hole_barrier_eV": 1.91, "interface_energy_J_per_m2": 1.86, "k_mesh": [4, 4, 1], "largest_force_eV_per_angstrom": 0.054, "relaxation_settled": true, "thickest_mixed_layer_angstrom": 0.0, "contact_atoms": 63, "contact_atoms_over_3.6_angstrom_from_the_semiconductors": 45, "structure_from_the_learned_potential": {"lattice_angstrom": [[6.377, 0.0, 0.0], [0.0, 10.388, 0.0], [0.004, -2.594, 36.585]], "species": ["Pd", "Pd", "Pd", "Ge", "Ge", "Ge", "Pd", "Pd", "Pd", "Pd", "Ge", "Pd", "Pd", "Pd", "Pd", "Ge", "Pd", "Ge", "Ga", "N", "N", "Ga", "N", "Ga", "N", "Ga", "Ga", "N", "N", "Ga", "Ga", "N", "Ga", "N", "N", "Ga", "Ga", "N", "N", "Ga", "N", "Ga", "N", "N", "N", "Ga", "Ga", "N", "Ga", "Ga", "Ga", "N", "Ga", "N", "Ga", "N", "Ga", "N", "Ga", "N", "Ga", "N", "Ga", "N", "Ga", "N", "Ga", "N", "Ga", "N", "Ga", "N", "Ga", "N", "Ga", "N", "Ga", "N", "Ga", "N", "Ga", "N", "Ga", "N", "Ga", "N", "Ga", "N", "Ga", "N", "Ga", "N", "Ga", "N", "Ga", "N", "Ga", "N", "Ga", "N", "Ga", "N", "Ga", "N", "Ga", "N", "Ga", "N", "Ga", "N", "Ga", "N", "Ga", "N", "Ga", "Ga", "N", "Ga", "Ga", "N", "N", "N", "N", "Ga", "Ga", "N", "N", "Ga", "Ga", "N", "N", "Ga", "N", "Ga", "Ga", "N", "N", "Ga", "Ga", "N", "Ga", "N", "Ga", "N", "N", "Ga", "Ge", "Pd", "Ge", "Pd", "Pd", "Pd", "Pd", "Ge", "Pd", "Pd", "Pd", "Pd", "Ge", "Ge", "Ge", "Pd", "Pd", "Pd", "Pd", "Pd", "Pd", "Ge", "Ge", "Ge", "Pd", "Pd", "Pd", "Pd", "Pd", "Pd", "Pd", "Pd", "Pd", "Ge", "Ge", "Ge", "Pd", "Pd", "Pd", "Ge", "Ge", "Ge", "Pd", "Pd", "Pd"], "cartesian_positions_angstrom": [[2.663, 5.541, -14.718], [2.744, 2.038, -14.706], [2.766, 9.108, -14.62], [4.657, 3.664, -14.368], [4.621, 7.431, -14.334], [4.595, 0.434, -14.15], [0.639, 7.455, -13.896], [0.64, 3.564, -13.82], [0.574, 0.414, -13.796], [5.26, 5.539, -12.787], [1.321, 5.542, -12.504], [3.169, 3.818, -12.445], [3.144, 7.208, -12.383], [5.21, 9.106, -12.305], [2.847, 0.449, -12.218], [1.343, 8.875, -12.032], [5.241, 1.948, -12.008], [1.318, 2.294, -11.793], [4.781, 5.133, -10.262], [4.792, 3.182, -10.138], [4.78, 8.496, -10.132], [4.786, 10.434, -10.112], [1.549, 8.493, -10.11], [1.589, 5.155, -10.06], [1.573, 3.183, -10.06], [1.649, 0.069, -9.932], [3.208, 7.793, -9.286], [3.208, 5.822, -9.248], [6.344, 5.823, -9.239], [6.321, 7.787, -9.249], [3.23, 2.602, -9.184], [0.006, 0.654, -9.15], [6.325, 2.598, -9.131], [3.242, 0.668, -9.098], [3.183, 8.41, -7.399], [3.198, 5.203, -7.369], [6.361, 5.202, -7.361], [6.373, 8.41, -7.379], [3.19, 3.249, -7.351], [6.374, 10.362, -7.317], [6.371, 3.249, -7.322], [3.21, 10.362, -7.292], [1.592, 5.83, -6.461], [4.778, 5.837, -6.443], [1.598, 0.635, -6.428], [1.593, 7.784, -6.457], [4.777, 7.789, -6.451], [4.795, 0.64, -6.409], [1.599, 2.598, -6.43], [4.776, 2.601, -6.415], [4.786, -0.006, -4.578], [4.78, 8.428, -4.609], [4.782, 5.199, -4.596], [4.78, 3.243, -4.591], [1.594, -0.005, -4.588], [1.594, 8.426, -4.613], [1.595, 5.197, -4.605], [1.595, 3.24, -4.598], [3.188, 7.792, -3.682], [3.188, 5.836, -3.682], [3.188, 2.599, -3.682], [3.188, 0.642, -3.682], [6.377, 7.792, -3.682], [6.377, 5.836, -3.682], [6.377, 2.599, -3.682], [6.377, 0.642, -3.682], [6.377, 0.002, -1.841], [6.377, 8.433, -1.841], [6.377, 5.196, -1.841], [6.377, 3.239, -1.841], [3.188, 0.002, -1.841], [3.188, 8.433, -1.841], [3.188, 5.196, -1.841], [3.188, 3.239, -1.841], [4.783, 7.792, -0.92], [4.783, 5.836, -0.92], [4.783, 2.599, -0.92], [4.783, 0.642, -0.92], [1.594, 7.792, -0.92], [1.594, 5.836, -0.92], [1.594, 2.599, -0.92], [1.594, 0.642, -0.92], [1.594, 0.002, 0.92], [1.594, 8.433, 0.92], [1.594, 5.196, 0.92], [1.594, 3.239, 0.92], [4.783, 0.002, 0.92], [4.783, 8.433, 0.92], [4.783, 5.196, 0.92], [4.783, 3.239, 0.92], [6.377, 7.792, 1.841], [6.377, 5.836, 1.841], [6.377, 2.599, 1.841], [6.377, 0.642, 1.841], [3.188, 7.792, 1.841], [3.188, 5.836, 1.841], [3.188, 2.599, 1.841], [3.188, 0.642, 1.841], [3.188, 0.002, 3.682], [3.188, 8.433, 3.682], [3.188, 5.196, 3.682], [3.188, 3.239, 3.682], [6.377, 0.002, 3.682], [6.377, 8.433, 3.682], [6.377, 5.196, 3.682], [6.377, 3.239, 3.682], [1.594, 7.788, 4.588], [1.594, 5.832, 4.612], [1.595, 2.603, 4.606], [1.595, 0.645, 4.598], [4.786, 7.787, 4.578], [4.78, 5.833, 4.608], [4.782, 2.604, 4.596], [4.78, 0.648, 4.59], [4.776, 10.399, 6.415], [1.6, 10.395, 6.43], [4.796, 8.439, 6.408], [4.777, 5.198, 6.451], [1.594, 5.193, 6.457], [1.599, 8.434, 6.427], [4.779, 3.247, 6.443], [1.593, 3.24, 6.462], [6.371, 0.661, 7.321], [3.211, 7.774, 7.292], [6.376, 7.774, 7.316], [3.19, 0.662, 7.35], [6.373, 5.822, 7.378], [6.363, 2.614, 7.362], [3.199, 2.616, 7.371], [3.184, 5.822, 7.399], [3.244, 8.472, 9.097], [6.325, 10.402, 9.132], [0.008, 8.459, 9.148], [3.23, 10.406, 9.184], [6.322, 5.204, 9.246], [6.345, 3.24, 9.239], [3.209, 3.238, 9.25], [3.21, 5.209, 9.285], [1.651, 7.874, 9.93], [1.573, 0.6, 10.059], [1.59, 2.574, 10.062], [1.55, 5.909, 10.108], [4.789, 7.852, 10.109], [4.781, 5.914, 10.131], [4.791, 0.6, 10.138], [4.783, 2.55, 10.263], [1.315, 10.094, 11.79], [5.242, 9.747, 12.009], [1.342, 6.285, 12.027], [2.846, 8.251, 12.218], [5.211, 6.517, 12.3], [3.142, 4.613, 12.381], [3.169, 1.224, 12.443], [1.321, 2.949, 12.51], [5.262, 2.946, 12.79], [0.575, 8.209, 13.793], [0.641, 0.968, 13.821], [0.639, 4.868, 13.894], [4.596, 8.231, 14.15], [4.62, 4.839, 14.331], [4.655, 1.072, 14.367], [2.77, 6.517, 14.614], [2.744, 9.833, 14.707], [2.659, 2.948, 14.721], [5.988, 9.847, 15.995], [5.99, 2.956, 15.832], [5.984, 6.466, 15.976], [1.457, 8.142, 16.232], [1.45, 1.216, 16.276], [1.458, 4.725, 16.291], [3.849, 8.15, 16.664], [3.854, 1.241, 16.696], [3.856, 4.698, 16.668], [6.4, 8.155, 18.292], [6.365, 1.271, 18.291], [6.358, 4.663, 18.291], [2.17, 9.899, 18.294], [2.175, 2.977, 18.292], [2.175, 6.406, 18.293], [4.658, 9.872, 18.293], [4.645, 2.971, 18.292], [4.663, 6.44, 18.292], [3.855, 8.15, 19.921], [3.857, 1.242, 19.889], [3.86, 4.698, 19.914], [1.461, 8.141, 20.35], [1.452, 1.218, 20.308], [1.46, 4.719, 20.292], [5.995, 9.848, 20.59], [5.991, 2.953, 20.754], [5.99, 6.464, 20.608]]}, "structure_relaxed_in_r2scan": {"lattice_angstrom": [[6.377, 0.0, 0.0], [0.0, 10.388, 0.0], [-0.02, -2.577, 36.539]], "species": ["Pd", "Pd", "Pd", "Ge", "Ge", "Ge", "Pd", "Pd", "Pd", "Pd", "Ge", "Pd", "Pd", "Pd", "Pd", "Ge", "Pd", "Ge", "Ga", "N", "N", "Ga", "N", "Ga", "N", "Ga", "Ga", "N", "N", "Ga", "Ga", "N", "Ga", "N", "N", "Ga", "Ga", "N", "N", "Ga", "N", "Ga", "N", "N", "N", "Ga", "Ga", "N", "Ga", "Ga", "Ga", "N", "Ga", "N", "Ga", "N", "Ga", "N", "Ga", "N", "Ga", "N", "Ga", "N", "Ga", "N", "Ga", "N", "Ga", "N", "Ga", "N", "Ga", "N", "Ga", "N", "Ga", "N", "Ga", "N", "Ga", "N", "Ga", "N", "Ga", "N", "Ga", "N", "Ga", "N", "Ga", "N", "Ga", "N", "Ga", "N", "Ga", "N", "Ga", "N", "Ga", "N", "Ga", "N", "Ga", "N", "Ga", "N", "Ga", "N", "Ga", "N", "Ga", "N", "Ga", "Ga", "N", "Ga", "Ga", "N", "N", "N", "N", "Ga", "Ga", "N", "N", "Ga", "Ga", "N", "N", "Ga", "N", "Ga", "Ga", "N", "N", "Ga", "Ga", "N", "Ga", "N", "Ga", "N", "N", "Ga", "Ge", "Pd", "Ge", "Pd", "Pd", "Pd", "Pd", "Ge", "Pd", "Pd", "Pd", "Pd", "Ge", "Ge", "Ge", "Pd", "Pd", "Pd", "Pd", "Pd", "Pd", "Ge", "Ge", "Ge", "Pd", "Pd", "Pd", "Pd", "Pd", "Pd", "Pd", "Pd", "Pd", "Ge", "Ge", "Ge", "Pd", "Pd", "Pd", "Ge", "Ge", "Ge", "Pd", "Pd", "Pd"], "cartesian_positions_angstrom": [[2.669, 5.514, -14.749], [2.764, 2.047, -14.649], [2.78, 9.06, -14.577], [4.655, 3.68, -14.376], [4.63, 7.4, -14.334], [4.624, 0.419, -14.136], [0.653, 7.428, -13.891], [0.64, 3.544, -13.807], [0.605, 0.376, -13.75], [5.305, 5.53, -12.778], [1.362, 5.521, -12.556], [3.202, 3.842, -12.412], [3.174, 7.161, -12.35], [5.223, 9.06, -12.295], [2.9, 0.422, -12.205], [1.374, 8.849, -12.045], [5.258, 1.941, -12.032], [1.35, 2.273, -11.803], [4.762, 5.138, -10.272], [4.783, 3.197, -10.119], [4.773, 8.518, -10.103], [4.791, 10.449, -10.122], [1.538, 8.519, -10.105], [1.575, 5.161, -10.079], [1.572, 3.196, -10.056], [1.647, 0.094, -9.949], [3.194, 7.815, -9.29], [3.193, 5.838, -9.25], [6.332, 5.837, -9.25], [6.32, 7.802, -9.251], [3.223, 2.617, -9.178], [0.006, 0.669, -9.144], [6.323, 2.612, -9.141], [3.244, 0.686, -9.094], [3.177, 8.418, -7.394], [3.192, 5.212, -7.376], [6.356, 5.209, -7.374], [6.368, 8.42, -7.374], [3.186, 3.26, -7.341], [6.373, 10.37, -7.324], [6.369, 3.258, -7.321], [3.208, 10.367, -7.298], [1.586, 5.836, -6.463], [4.775, 5.842, -6.445], [1.597, 0.641, -6.426], [1.588, 7.789, -6.459], [4.772, 7.793, -6.456], [4.794, 0.645, -6.408], [1.595, 2.603, -6.431], [4.775, 2.605, -6.42], [4.785, -0.005, -4.58], [4.78, 8.429, -4.608], [4.782, 5.199, -4.6], [4.781, 3.244, -4.59], [1.594, -0.003, -4.59], [1.594, 8.428, -4.61], [1.593, 5.198, -4.609], [1.595, 3.242, -4.595], [3.188, 7.792, -3.682], [3.188, 5.836, -3.682], [3.188, 2.599, -3.682], [3.188, 0.642, -3.682], [6.377, 7.792, -3.682], [6.377, 5.836, -3.682], [6.377, 2.599, -3.682], [6.377, 0.642, -3.682], [6.377, 0.002, -1.841], [6.377, 8.433, -1.841], [6.377, 5.196, -1.841], [6.377, 3.239, -1.841], [3.188, 0.002, -1.841], [3.188, 8.433, -1.841], [3.188, 5.196, -1.841], [3.188, 3.239, -1.841], [4.783, 7.792, -0.92], [4.783, 5.836, -0.92], [4.783, 2.599, -0.92], [4.783, 0.642, -0.92], [1.594, 7.792, -0.92], [1.594, 5.836, -0.92], [1.594, 2.599, -0.92], [1.594, 0.642, -0.92], [1.594, 0.002, 0.92], [1.594, 8.433, 0.92], [1.594, 5.196, 0.92], [1.594, 3.239, 0.92], [4.783, 0.002, 0.92], [4.783, 8.433, 0.92], [4.783, 5.196, 0.92], [4.783, 3.239, 0.92], [6.377, 7.792, 1.841], [6.377, 5.836, 1.841], [6.377, 2.599, 1.841], [6.377, 0.642, 1.841], [3.188, 7.792, 1.841], [3.188, 5.836, 1.841], [3.188, 2.599, 1.841], [3.188, 0.642, 1.841], [3.188, 0.002, 3.682], [3.188, 8.433, 3.682], [3.188, 5.196, 3.682], [3.188, 3.239, 3.682], [6.377, 0.002, 3.682], [6.377, 8.433, 3.682], [6.377, 5.196, 3.682], [6.377, 3.239, 3.682], [1.594, 7.789, 4.591], [1.594, 5.832, 4.61], [1.593, 2.602, 4.61], [1.595, 0.646, 4.595], [4.785, 7.787, 4.582], [4.78, 5.833, 4.608], [4.782, 2.603, 4.601], [4.781, 0.648, 4.59], [4.775, 10.399, 6.421], [1.595, 10.397, 6.432], [4.793, 8.439, 6.409], [4.772, 5.199, 6.457], [1.588, 5.195, 6.46], [1.597, 8.435, 6.427], [4.774, 3.248, 6.446], [1.586, 3.242, 6.464], [6.37, 0.664, 7.322], [3.208, 7.774, 7.3], [6.373, 7.776, 7.326], [3.186, 0.666, 7.342], [6.368, 5.826, 7.376], [6.356, 2.616, 7.376], [3.192, 2.618, 7.378], [3.177, 5.825, 7.396], [3.244, 8.482, 9.096], [6.324, 10.409, 9.143], [0.006, 8.465, 9.146], [3.222, 10.414, 9.181], [6.319, 5.211, 9.254], [6.332, 3.246, 9.252], [3.193, 3.246, 9.252], [3.194, 5.223, 9.294], [1.647, 7.89, 9.952], [1.571, 0.606, 10.059], [1.574, 2.571, 10.082], [1.538, 5.928, 10.109], [4.792, 7.859, 10.125], [4.772, 5.928, 10.106], [4.783, 0.606, 10.121], [4.762, 2.547, 10.274], [1.345, 10.074, 11.808], [5.252, 9.742, 12.034], [1.366, 6.264, 12.049], [2.892, 8.224, 12.21], [5.218, 6.475, 12.299], [3.166, 4.578, 12.357], [3.194, 1.258, 12.418], [1.354, 2.937, 12.561], [5.297, 2.947, 12.78], [0.596, 8.181, 13.757], [0.629, 0.96, 13.812], [0.642, 4.846, 13.898], [4.615, 8.223, 14.142], [4.619, 4.815, 14.342], [4.644, 1.101, 14.384], [2.771, 6.478, 14.584], [2.755, 9.853, 14.654], [2.656, 2.933, 14.756], [5.975, 9.835, 15.965], [6.011, 2.929, 15.846], [5.993, 6.46, 15.959], [1.465, 8.148, 16.179], [1.468, 1.154, 16.273], [1.486, 4.744, 16.285], [3.842, 8.136, 16.616], [3.861, 1.211, 16.714], [3.874, 4.703, 16.678], [6.444, 8.144, 18.273], [6.392, 1.239, 18.273], [6.39, 4.676, 18.274], [2.198, 9.864, 18.273], [2.188, 2.973, 18.274], [2.204, 6.419, 18.273], [4.685, 9.82, 18.274], [4.679, 2.962, 18.275], [4.687, 6.464, 18.274], [3.839, 8.138, 19.933], [3.858, 1.212, 19.833], [3.871, 4.705, 19.871], [1.461, 8.15, 20.368], [1.465, 1.159, 20.274], [1.482, 4.747, 20.263], [5.972, 9.838, 20.581], [6.006, 2.932, 20.701], [5.99, 6.463, 20.587]]}}], "run_times": ["structure search with the learned potential PET-MAD (191 atoms): 1,140 s on 16 vCPUs (AMD EPYC).", "r²SCAN relaxation in our DFT code (191 atoms): 566 s on 16 vCPUs (Intel Xeon).", "r²SCAN single point in our DFT code (191 atoms): 1,815 s on 16 vCPUs (Intel Xeon)."]}